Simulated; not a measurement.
{"formula": "In3VF6", "space_group": "Pnnm", "property": "electronic permittivity and Born charges", "method": {"name": "HSE06 perturbation theory, with the ions held, on the structure from r²SCAN+U (U = 1 eV on V), in its magnetic order and averaged over that order's domains", "program": "dft", "known_error": "In our tests of HSE06 on 15 magnetic insulators, beside four in which it gave no value or didn't finish, the electronic permittivity was typically 6% from the measured one, and no crystal's mean error was much over 10%, except in two compounds of Eu, whose values were 20 and 51% too high."}, "notes": ["The indices and the reflectance, at normal incidence, hold well below the gap and above the vibrations, and the polarisability is by Clausius and Mossotti's relation. A single permittivity is a mean over directions, and the single index and the reflectance follow from the mean electronic permittivity. The principal indices are listed lowest first, and the birefringence is their spread.", "Tensors have x along a and y in the plane of a and b, and a Born tensor is that of the atom at its site's listed position, with a row for each direction of the field. An element's sites are numbered in the structure's order.", "The remaining notes are on the crystal's structure and ground state.", "In our tests on five chlorides and bromides, the gap in r²SCAN with a U was up to 1.5 eV too narrow. We have tested no fluoride, whose gap may be several eV too narrow.", "r²SCAN+U can choose the wrong magnetic order, or give one to a crystal that really has none."], "caution": "Some of these results are doubtful; see the notes after them.", "structure": {"cell": {"a": 7.612, "b": 8.654, "c": 5.552}, "sites": [["In", "2a", 0, 0, 0], ["In", "4g", 0.4181, 0.2738, 0], ["V", "2c", 0, 0.5, 0], ["F", "4g", 0.1205, 0.2953, 0], ["F", "8h", 0.1572, 0.5733, 0.2461]], "relaxed_in": "r²SCAN+U (U = 1 eV on V)", "starting_structure": "a calculated one from the Alexandria database"}, "values": {"electronic_permittivity": 4.93, "refractive_index": 2.22, "principal_refractive_indices": [1.786, 2.026, 2.735], "birefringence": 0.949, "reflectance_below_the_gap": 0.143, "electronic_polarisability_Å3_per_formula_unit": 24.7, "electronic_permittivity_tensor": [[3.19, 0, 0], [0, 4.11, 0], [0, 0, 7.48]], "born_charges_e": [{"site": "In1", "mean": 2.03, "tensor": [[1.55, 0.59, 0], [0.7, 1.89, 0], [0, 0, 2.66]]}, {"site": "In2", "mean": 1.8, "tensor": [[2.09, 0.34, 0], [0.85, 2.28, 0], [0, 0, 1.02]]}, {"site": "V", "mean": 3.89, "tensor": [[3.36, 0.01, 0], [0.87, 3.84, 0], [0, 0, 4.49]]}, {"site": "F1", "mean": -1.52, "tensor": [[-1.92, 0.19, 0], [-0.21, -1.77, 0], [0, 0, -0.88]]}, {"site": "F2", "mean": -1.62, "tensor": [[-1.31, 0.1, -0.35], [0.05, -1.69, -0.96], [-0.32, -1.06, -1.86]]}]}, "ground_state": {"method": "r²SCAN+U", "program": "dft", "energy_above_hull_meV_per_atom": 34, "magnetic_order": "ferromagnetic", "kind_of_order_is_decided_in_this_method": false}, "notes_on_the_results": {"notes": ["Where the gap without exact exchange is narrow or closed, as it is here, HSE06's electronic permittivity can be far off.", "The structure's stability wasn't tested in HSE06. In r²SCAN+U a vibration at Γ is imaginary, at 34i cm⁻¹.", "The remaining notes are on the crystal's structure and ground state.", "The crystal's relaxation began in space group P2_1/c with 20 atoms in the primitive cell, and ended within 0.03 Å of the higher symmetry of space group Pnnm.", "The magnetic order is undecided, since the lowest states are too close to rank with confidence."]}, "run_times": {"this_property": ["HSE06 single point (20 atoms, 24 k-points, spin-polarised): 41 min on 16 vCPUs (AMD EPYC).", "HSE06 DFPT permittivity and Born charges with their ground state (20 atoms, 24 k-points, further k-points of its own for the field's response, spin-polarised): 3.0 h on 32 vCPUs (AMD EPYC).", "Together these used 107 vCPU-hours."]}}